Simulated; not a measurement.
{"formula": "ScRu2RhGa4", "space_group": "R-3m", "property": "electric field gradients and quadrupole couplings", "method": {"name": "r²SCAN", "program": "dft", "known_error": "In our tests on 74 crystals, 83 quadrupole couplings of various elements lay typically 10% from the measured ones, and within 25% four times in five, though small ones can be far off."}, "notes": ["The gradients are for atoms at rest. Vzz is the tensor's principal value of largest size. A coupling is the size of eQVzz/h, for the isotope's tabulated quadrupole moment Q (Stone, IAEA, INDC(NDS)-0833, 2021). A site's number counts its element's sites in the structure's order."], "caution": "Some of these results are doubtful; see the notes after them.", "structure": {"cell": {"a": 4.296, "c": 21.739}, "sites": [["Sc", "3a", 0, 0, 0], ["Ru", "6c", 0, 0, 0.2509], ["Rh", "3b", 0, 0, 0.5], ["Ga", "6c", 0, 0, 0.1308], ["Ga", "6c", 0, 0, 0.3833]], "relaxed_in": "r²SCAN", "starting_structure": "a calculated one from the Alexandria database"}, "values": {"sites": {"Sc": {"Vzz_1e21_V_per_m2": -0.26, "asymmetry": 0.0, "isotope": "45Sc", "quadrupole_coupling_size_MHz": 1.39, "highest_NQR_line_MHz": 0.298}, "Ru": {"Vzz_1e21_V_per_m2": null}, "Rh": {"Vzz_1e21_V_per_m2": 0.27, "asymmetry": 0.0}, "Ga1": {"Vzz_1e21_V_per_m2": 0.04}, "Ga2": {"Vzz_1e21_V_per_m2": 2.99, "asymmetry": 0.0, "Vzz_axis": "along c (towards a neighbouring Rh)", "isotope": "69Ga", "quadrupole_coupling_size_MHz": 12.4, "highest_NQR_line_MHz": 6.18}}}, "ground_state": {"method": "r²SCAN", "program": "dft", "energy_above_hull_meV_per_atom": 91, "magnetic_order": "none"}, "notes_on_the_results": {"notes": ["In 10²¹ V/m², Vzz comes out as −0.04 (asymmetry 0.00) at Ru. That isn't given as a value, since it changes much with the k-points.", "By Löwdin's projections, Ga1's p orbital along the axis of Vzz holds 0.72 electrons, and the two across it 0.72 each on average; Ga2's p orbital along the axis of Vzz holds 0.73 electrons, and the two across it 0.76 each on average. These counts move charge from anions to cations, so they compare only between sites with like neighbours, and to about 0.03 electron. In our tests an imbalance of under 0.2 electron followed the gradient poorly.", "At Sc and Rh, a coarser mesh of k-points may change the gradient by up to a quarter, or by 0.04 × 10²¹ V/m² where it is small.", "At Ga1 the asymmetry comes out as 0.00, with Vzz along c (along its bonds to Ru and Sc), and 69Ga's coupling and highest NQR line as 0.163 and 0.081 MHz. Only Vzz is given as a value, and it shows only that the gradient is near zero, since in a metal so small a one may be mostly the k-mesh's noise."]}, "run_times": {"this_property": ["r²SCAN single point with electric field gradients (8 atoms, 4,000 k-points): 14 s on 16 vCPUs (AMD EPYC).", "r²SCAN single point with electric field gradients (8 atoms, 1,728 k-points): 32 s on 4 vCPUs (Intel Xeon).", "r²SCAN single point (8 atoms, 864 k-points): 13 s on 4 vCPUs (AMD EPYC).", "Together these used 6.7 vCPU-minutes."]}}